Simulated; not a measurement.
{"material": "amorphous B₂₇N₂₇H₂₄Si₂₂ at 2.616 g/cm³", "nominal_atomic_percent": {"B": 27.0, "H": 24.0, "N": 27.0, "Si": 22.0}, "how_its_cells_were_made": "Learned potentials (NEPs) cooled 6 melts of about 120 atoms (starting temperature 3400 to 3700 K) at 7.5 to 32 K/ps, at the stated density. Of several coolings of each, the amorphous one of lowest energy was annealed by the learned potential PET-MAD. The amorphous ones were 4 from NEP89 and 1 from the NEP fitted to PBEsol. VASP, in r²SCAN+rVV10 without spin, then relaxed each glass's atoms at 0 K. Springs hindered gas molecules from forming while it was hot, and where there is Si they also hinder any O from bonding to C or H. The density is an input. So fast a quench leaves far more dangling bonds than a real film has, and the composition may really crystallise or unmix.", "remarks": ["Some of these results are doubtful; see the notes after them."], "cell": "Number 3 of 5. One cell's values scatter about the glass's.", "atoms_in_the_cell": {"B": 32, "H": 28, "N": 32, "Si": 26}, "structure": {"method": "A learned potential's quench, last relaxed in r²SCAN+rVV10 by our DFT code.", "cubic_cell_side_angstrom": 9.951, "positions_angstrom": {"B": [[3.85, 0.51, 4.81], [7.02, 1.47, 0.22], [4.56, 6.49, 4.17], [2.62, 4.28, 5.75], [8.74, 3.45, 2.63], [7.28, 3.28, 6.45], [3.55, 7.83, 3.96], [7.61, 4.47, 9.62], [0.17, 0.21, 5.58], [0.4, 9.93, 9.79], [1.15, 5.1, 4.37], [1.54, 6.17, 6.37], [8.75, 3.96, 7.17], [2.06, 1.52, 1.21], [1.51, 6.56, 2.52], [6.36, 2.54, 7.78], [2.07, 9.8, 8.83], [5.95, 4.16, 7.25], [8.09, 2.44, 7.7], [7.43, 5.05, 6.81], [3.16, 4.58, 2.93], [7.4, 8.99, 5.52], [2.17, 1.33, 6.71], [0.45, 8.86, 2.37], [1.83, 8.1, 0.6], [8.37, 5.33, 8.24], [3.12, 3.42, 0.62], [3.51, 2.98, 5.15], [6.65, 5.35, 8.32], [8.96, 6.67, 2.12], [6.07, 3.82, 8.98], [7.39, 2.74, 9.2]], "H": [[9.56, 3.56, 1.69], [4.92, 4.35, 6.75], [6.12, 6.4, 8.49], [4.94, 0.82, 5.3], [4.4, 5.98, 6.68], [0.97, 5.84, 9.05], [4.69, 2.86, 5.31], [9.58, 0.21, 6.64], [3.0, 5.27, 5.2], [0.2, 7.7, 7.71], [2.39, 7.75, 3.7], [4.43, 1.79, 8.08], [5.67, 7.31, 2.36], [7.57, 8.55, 2.56], [0.71, 9.38, 8.66], [1.49, 9.27, 2.77], [0.28, 1.31, 2.25], [5.97, 0.93, 9.9], [8.66, 1.43, 7.4], [5.06, 1.27, 6.66], [9.47, 9.54, 2.7], [9.81, 2.87, 9.47], [7.99, 9.06, 0.63], [0.45, 4.74, 0.5], [7.92, 6.66, 2.71], [9.26, 4.4, 8.31], [5.11, 3.83, 9.71], [7.98, 9.65, 6.59]], "N": [[7.47, 0.19, 4.6], [2.72, 8.73, 9.63], [8.45, 2.08, 2.77], [3.83, 0.62, 3.34], [1.23, 2.24, 7.28], [3.38, 2.08, 1.12], [2.37, 3.54, 9.35], [3.1, 3.15, 3.6], [1.82, 5.34, 3.14], [3.44, 4.55, 1.4], [2.22, 6.97, 1.34], [1.1, 3.73, 4.87], [1.79, 4.82, 6.98], [2.44, 0.09, 7.41], [3.53, 5.98, 9.01], [2.29, 7.24, 6.92], [0.63, 6.17, 5.26], [1.21, 1.73, 2.32], [7.56, 3.02, 5.05], [4.81, 8.3, 7.46], [0.09, 1.38, 4.79], [5.28, 1.4, 7.67], [1.55, 0.98, 9.83], [8.27, 7.77, 5.17], [5.67, 2.7, 2.67], [0.24, 7.35, 2.89], [2.74, 1.52, 5.36], [4.46, 5.23, 3.52], [0.51, 8.73, 0.79], [5.71, 6.87, 4.97], [3.75, 8.89, 5.16], [0.9, 8.95, 5.27]], "Si": [[5.47, 9.6, 8.43], [9.05, 4.99, 1.04], [8.91, 7.83, 0.52], [7.6, 9.01, 7.92], [4.3, 9.12, 0.36], [7.86, 4.44, 4.05], [6.91, 1.63, 2.06], [9.92, 7.62, 4.67], [5.39, 8.36, 5.8], [1.56, 2.19, 4.02], [1.15, 2.43, 8.96], [3.64, 6.13, 0.77], [4.46, 9.1, 2.71], [0.52, 3.59, 6.47], [8.89, 7.19, 8.28], [8.44, 0.44, 9.5], [2.34, 8.77, 6.19], [5.68, 7.31, 0.87], [4.1, 2.11, 2.67], [6.71, 9.59, 3.11], [3.85, 6.9, 7.63], [5.83, 4.38, 2.93], [2.15, 5.07, 8.66], [7.33, 6.3, 5.28], [8.36, 1.64, 4.44], [6.23, 5.17, 0.85]]}}, "density": {"method": "It's an input.", "g_per_cm3": 2.62}, "pressure": {"method": "The static pressure at that density, in r²SCAN+rVV10 by our DFT code.", "known_error": "It was within 1.5 GPa of VASP's in 19 films. It depends on the quench, and isn't a prediction of a deposited film's stress.", "caution": "Some of these results are doubtful; see the notes after them.", "gpa": 11.8, "notes_on_the_results": {"caution": ["At this density the quenched network is strongly compressed, so the values below aren't those of a film that is free of stress."]}}, "thermal_conductivity": {"method": "Calculated by the harmonic theory of Allen and Feldman, in r²SCAN+rVV10 without spin, by our plane-wave PAW DFT code. That relaxed the cell's atoms again at its volume, to 0.003 eV/Å, and found its force constants by perturbation theory, at 500 eV and the k-point (¼, ¼, ¼). They were interpolated to 4×4×4 wavevectors, with the long-ranged forces of the Born charges. A mode's diffusivity sums its couplings to the others by the heat flux, and we gave that sum's delta function a Gaussian's standard deviation of 2 meV, which is four spacings of the lower half of the modes. The modes have Bose–Einstein statistics, and the structure is frozen at every temperature. Anharmonicity, the long free paths of sound waves, any electrons' heat and a film's interfaces are left out.", "known_error": "It failed its check, and can read far too low. For 17 films of silicon nitride, silicon and carbon at room temperature, it gave a median 0.7 of the measured value, and 0.4 to 1.0 for eight in ten. It told them apart no better than one constant does. Hydrogenated silicon came out at a third of the measured value, and a bulk diamond-like carbon at under a tenth. Three carbon films read 0.8 to 1.5 at room temperature, and 0.4 to 0.9 at 100 K.", "cautions": ["Some of these results are doubtful; see the notes after them."], "at_300_k_w_per_m_k": 1.05, "along_x_y_and_z_at_300_k_w_per_m_k": [0.816, 1.22, 1.1], "by_temperature_w_per_m_k": {"100 K": 0.412, "150 K": 0.639, "200 K": 0.813, "250 K": 0.945, "300 K": 1.05, "400 K": 1.18, "500 K": 1.27, "600 K": 1.32}, "notes_on_the_results": {"cautions": ["In this cell, halving or doubling the Gaussian changes the value at 100 K by 14%."]}}, "dielectric_response": {"method": "Perturbation theory in r²SCAN+rVV10 by our DFT code, on a shifted 2×2×2 mesh, with the ions' part from the harmonic modes at Γ. One soft mode can dominate that part in a cell.", "known_error": "These weren't checked against measurements, and defect levels in a quenched cell's gap can inflate them. In 16 cells the electronic constant was a median 7% above that of a method in VASP, and the static one 11%.", "electronic_dielectric_constant": 6.51, "static_dielectric_constant": 10.7, "mean_born_charges_e": {"B": 0.9, "H": -0.29, "N": -2.55, "Si": 2.34}}, "notes_on_the_results": {"remarks": ["1 of the 6 melts ended with crystallites or stacked layers, and is left out."]}, "run_times": ["r²SCAN+rVV10 relaxation, perturbation theory with a field and Allen–Feldman sums in our DFT code (118 atoms): 631 s on 16 vCPUs (AMD EPYC)."]}